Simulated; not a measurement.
{"formula": "PbSn3Te4", "space_group": "Cmmm", "property": "point defect", "of": {"defect": "Sn vacancy", "site": ["Sn", "2b", 0.5, 0, 0]}, "method": {"name": "r²SCAN+rVV10 supercell at one k-point, searched from several starting structures in PBEsol, corrected for its size, and set against HSE06's band edges", "program": "VASP 6.6.1, with our DFT code for the band edges and the permittivity, and pydefect 0.10.1 for the correction", "known_error": "This sort of defect wasn't checked systematically, but donors' levels deeper than 0.1 eV were 0.4 eV from measured ones on average, and anion vacancies' 0.6 eV; formation energies were 0.5 eV off for Schottky and Frenkel pairs, nearly all in halides, and a like calculation of neutral oxygen vacancies was 0.8 eV off."}, "notes": ["At a charge of 0 or above, the vacancy's holes can bond the anions around it in many ways. So further starting structures brought those anions together, or moved one towards the empty site. The most promising new structures, if any, were also relaxed in r²SCAN+rVV10, and count where it finds them clearly lower. A still lower one isn't ruled out.", "The remaining notes are on the crystal's structure and ground state.", "Without spin–orbit coupling, the gap in r²SCAN+rVV10 of a compound of Pb, Bi or Po can be far wider than the real one, as it is in PbTe and Bi₂Te₃.", "With spin–orbit coupling a gap in r²SCAN+rVV10 is usually too narrow, so it needn't be nearer the real one than the gap without."], "caution": "Some of these results are doubtful; see the notes after them.", "values": {"stable_charges": null, "transition_levels": null, "formation_energy_with_fermi_level_at_valence_band_top_eV": null, "formation_energy_with_fermi_level_in_mid_gap_eV": null}, "structure": {"cell": {"a": 9.016, "b": 12.749, "c": 4.507}, "sites": [["Pb", "2a", 0, 0, 0], ["Sn", "2b", 0.5, 0, 0], ["Sn", "4f", 0.25, 0.25, 0.5], ["Te", "4h", 0.2554, 0, 0.5], ["Te", "4i", 0, 0.2526, 0]], "relaxed_in": "r²SCAN+rVV10", "starting_structure": "a calculated one from the Alexandria database"}, "ground_state": {"method": "r²SCAN+rVV10", "program": "our DFT code", "energy_above_hull_meV_per_atom": 5, "magnetic_order": "none"}, "notes_on_the_results": {"notes": ["Charges from +2 to −2 were calculated, in a supercell of 48 atoms whose images lie 11.9 Å apart. There, at one mean-value k-point, away from Γ, VASP relaxed 16 defect structures with PBEsol, and then, with r²SCAN+rVV10, the best at each charge that the defect held. A relaxation stops, often at its first step in the second functional, once it is predicted to gain under 4 meV more in the first or 8 meV in the second, and that gain is counted. One that runs out of steps may have up to 50 meV left. The size correction (after Kumagai and Oba) uses a static permittivity taken as over 200. In our DFT code's perturbation theory with r²SCAN a polar vibration is imaginary, at 34i cm⁻¹, perhaps only for want of k-points, and that vibration is taken as real and very soft. That functional gives this crystal a direct gap of only 0.13 eV, so the permittivity is a rough one, from a coarse k-mesh that avoids the points of high symmetry. Of two sites it is on the one that is lowest at a charge of −2, by 0.13 eV in PBEsol. Its other charges were started only there, and on another site its levels may differ.", "The band edges are HSE06's, by our DFT code, 0.2 eV apart. Aligned by the mean electrostatic potential, HSE06's valence-band top lies 0.12 eV below r²SCAN+rVV10's, and its conduction-band bottom 0.02 eV above r²SCAN+rVV10's, whose gap is 0.10 eV with the supercell's settings. Spin–orbit coupling is left out, and may narrow that gap by up to about 1 eV. Unless it is said below, a deep level stays put while those edges move, so its depth changes by that edge's shift.", "The defect's levels aren't settled, since the perfect crystal itself gains by the distortion that the defect sets off.", "What follows is what came out all the same, and none of it is settled. Started from the distortion around one of the defect's states, the perfect supercell falls by 0.22 eV in PBEsol, and each state's energy may hold a gain of that kind. As the Fermi level rises through the gap, the defect's charge goes from 0 to −1, then −2. (0/−1) is shallow: no deeper state of its hole was found, and a hydrogen-like model with a calculated band mass of 0.067 free-electron masses binds it by under 0.01 eV. (−1/−2) is shallow: no deeper state of its hole was found, and a hydrogen-like model with a calculated band mass of 0.067 free-electron masses binds it by under 0.01 eV.", "At a charge of −2, its 6 nearest Te (at first 3.15 Å away) move by up to 0.1 Å outwards and 0.1 Å inwards.", "Formation energy, not settled: −1.33 eV with the Fermi level in mid-gap (−1.10 eV at the valence-band top and −1.57 eV at the conduction-band bottom), under the conditions of growth that favour the defect most, with a chemical potential, counted from the element at 0 K, of −0.50 eV for Sn, in equilibrium with solid SnTe from the Materials Project and solid Sn₄Te₅ (structure by analogy). Under the conditions that favour it least, it costs 0.50 eV more. Where the energy is below zero, the defect would form until it had moved the Fermi level. These energies put the crystal 5 meV per atom above its competing phases of other formulas, which is within the functional's error, so it is taken as level with them, which narrows the chemical potentials' range or fixes them.", "With so narrow a gap in r²SCAN the bands are far from parabolic, so the band mass is rough, and so is a shallow level's depth."]}, "run_times": {"this_property": ["Our DFT code, r²SCAN single point, 2 runs (8 atoms): 5 s (32 k-points) and 10 s (128 k-points) on 4 vCPUs (AMD EPYC).", "Our DFT code, r²SCAN single point with band energies (8 atoms, 96 k-points, bands at 102 k-points): 9 s on 16 vCPUs (AMD EPYC).", "Our DFT code, r²SCAN single point with band energies, 3 runs (8 atoms): from 7 s (105 k-points, bands at 4 k-points) to 10 s (96 k-points, bands at 17 k-points) on 4 vCPUs (AMD EPYC), summing to 25 s.", "Our DFT code, HSE06 single point with band energies, 4 runs (8 atoms, 54 k-points): from 57 s (bands at 2 k-points) to 1.8 min (bands at 4 k-points) on 16 vCPUs, summing to 6.0 min.", "Our DFT code, r²SCAN DFPT permittivity and Born charges with their ground state (8 atoms, 45 k-points): 1.9 min on 16 vCPUs (AMD EPYC).", "Our DFT code, r²SCAN DFPT Γ-point phonons with their ground state (8 atoms, 45 k-points): 4.2 min on 16 vCPUs (AMD EPYC).", "pydefect, finite-size charge corrections, 11 runs: 2 s each on 4 vCPUs, summing to 22 s.", "Its runs, timed or not, include those on the perfect crystal, and any on an element, but not those behind its hull of competing phases."]}}